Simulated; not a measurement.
{"material": "amorphous B₀.₆Ba₀.₄O₁.₁₁N₀.₁₂ on Si", "family": "amorphous insulators on silicon, germanium and other cubic channels", "design": {"channel": "Si", "host": "B", "guest": "Ba", "share": 0.4, "nitrogen": 0.1}, "what": "one periodic stack of amorphous B₀.₆Ba₀.₄O₁.₁₁N₀.₁₂ and Si(001), with two interfaces", "formula": "Ba23B35N9O78Si88", "method": "A stack is periodic, with two abrupt interfaces on Si(001), and has no native oxide, interlayer, hydrogen or fixed charge. The insulator has just enough extra anions to take the electrons of the faces' cut bonds. The insulator was melted and quenched between the faces by the learned potential PET-MAD, with every mass set to 25 u, under restraints that keep the channel whole, its back bonds free of anions, the anions apart and the film unpolarised. Then r²SCAN relaxed it for up to about eight steps at one k-point, with the channel's inner planes held, and lined up the two sides by the potentials at their atoms. The insulator's edges are medians over 6 cells of the glass alone, which PET-MAD quenched and r²SCAN relaxed. They are from PBE0 with 1/ε∞ of exact exchange, in one snapshot of PET-MAD's zero-point and 300 K vibrations. The channel's edges are HSE06's at r²SCAN's lattice, with the valence edge raised as spin–orbit coupling raises r²SCAN's. The code is our DFT code, but for the channel's lattice and spin–orbit shift and the glass's ε∞, which are VASP's.", "check_against_measurements": {"summary": "This method failed its check, against internal photoemission from one group on 12 channels and photoemission from seven groups on silicon. Between channels, a change in the insulator's conduction edge over the channel's valence edge was 0.68 eV off (root mean square), where 0.5 was allowed and predicting no change gives 0.70. A change of insulator was 0.69 eV off for electrons, against 0.64, and 0.87 for holes, against 0.92. Without silica, both were about twice as far off as predicting no change. Against internal photoemission, the conduction edges of insulators other than silica lay 0.5 eV too low on silicon, on average, and 0.5 eV too high on germanium. Barriers for holes were 0.7 eV too high on average, and Al₂O₃'s and HfO₂'s on silicon 0.9 to 2.3 eV too high. Nine of the alloy channels weren't compared, SiGe among them. The channel's gap, which the barrier for electrons subtracts, is unchecked, as are the density, the permittivity and the bonds.", "properties": {}}, "caveats": ["The potential feels no long-range field, and it sets where the ions near the interface end up, and so the interface's dipole. Melting eight pairs again in r²SCAN moved their mean barriers by up to 0.7 eV, and the standard errors leave that out.", "A stack has a gap if r²SCAN gives it over 0.3 eV at its one k-point. The others are averaged in, and the mean is unsound if they are the majority.", "By our own rule, a cell is partly crystallised if its cations' strongest Bragg peak is over half a perfect crystal's. Glassy ones have 0.15 to 0.4 of it, and some lie between.", "The hybrid's gaps of these glasses can miss those of real films by about 2 eV either way. Silica's is 9.9 eV against a measured 8.9 (Afanas'ev and Stesmans, 2000)."], "this_stack": {"electron_barrier_ev": 1.982, "hole_barrier_ev": 3.413, "r2scan_gap_at_one_k_point_ev": 1.179}, "mean_of_all_stacks": {"electron_barrier_ev": 1.797, "hole_barrier_ev": 3.6, "percent_with_a_gap": 90.0}, "partly_crystallised": false, "strongest_bragg_peak_of_the_cations": 0.139, "mean_atom_of_the_channel_faces": {"bonds_to_insulator_anions": 2.0, "bonds_to_insulator_cations": 0.0, "bonds_along_the_face": 0.0, "share_with_under_four_bonds": 0.0}, "largest_force_left_ev_angstrom": 0.21, "quench_ps": 13.8, "structure_from_learned_potential": {"lattice_angstrom": [[10.88, 0.0, 0.0], [0.0, 10.88, 0.0], [0.0, 0.0, 38.496]], "sites_fractional": [["Si", 0.0174, 0.0113, 0.3445], ["Si", 0.2196, 0.2267, 0.3559], ["Si", 0.0064, 0.5035, 0.3468], ["Si", 0.2001, 0.7029, 0.3582], ["Si", 0.5102, 0.0076, 0.3499], ["Si", 0.8055, 0.2982, 0.353], ["Si", 0.5311, 0.531, 0.3549], ["Si", 0.7378, 0.7391, 0.353], ["Si", 0.1297, 0.3694, 0.316], ["Si", 0.3739, 0.133, 0.3195], ["Si", 0.1307, 0.8606, 0.3171], ["Si", 0.3702, 0.625, 0.3221], ["Si", 0.6366, 0.3836, 0.3203], ["Si", 0.8769, 0.1357, 0.3163], ["Si", 0.6264, 0.8733, 0.3166], ["Si", 0.8735, 0.6292, 0.3162], ["Si", 0.0027, 0.2523, 0.2805], ["Si", 0.2542, 0.9987, 0.2836], ["Si", 0.9995, 0.7505, 0.2814], ["Si", 0.2554, 0.5, 0.2834], ["Si", 0.5042, 0.2554, 0.2846], ["Si", 0.7504, 0.0032, 0.2828], ["Si", 0.4948, 0.7474, 0.2837], ["Si", 0.7509, 0.5029, 0.2817], ["Si", 0.125, 0.125, 0.2473], ["Si", 0.375, 0.375, 0.2473], ["Si", 0.125, 0.625, 0.2473], ["Si", 0.375, 0.875, 0.2473], ["Si", 0.625, 0.125, 0.2473], ["Si", 0.875, 0.375, 0.2473], ["Si", 0.625, 0.625, 0.2473], ["Si", 0.875, 0.875, 0.2473], ["Si", 0.0, 0.0, 0.212], ["Si", 0.25, 0.25, 0.212], ["Si", 0.0, 0.5, 0.212], ["Si", 0.25, 0.75, 0.212], ["Si", 0.5, 0.0, 0.212], ["Si", 0.75, 0.25, 0.212], ["Si", 0.5, 0.5, 0.212], ["Si", 0.75, 0.75, 0.212], ["Si", 0.125, 0.375, 0.1766], ["Si", 0.375, 0.125, 0.1766], ["Si", 0.125, 0.875, 0.1766], ["Si", 0.375, 0.625, 0.1766], ["Si", 0.625, 0.375, 0.1766], ["Si", 0.875, 0.125, 0.1766], ["Si", 0.625, 0.875, 0.1766], ["Si", 0.875, 0.625, 0.1766], ["Si", 0.0, 0.25, 0.1413], ["Si", 0.25, 0.0, 0.1413], ["Si", 0.0, 0.75, 0.1413], ["Si", 0.25, 0.5, 0.1413], ["Si", 0.5, 0.25, 0.1413], ["Si", 0.75, 0.0, 0.1413], ["Si", 0.5, 0.75, 0.1413], ["Si", 0.75, 0.5, 0.1413], ["Si", 0.125, 0.125, 0.106], ["Si", 0.375, 0.375, 0.106], ["Si", 0.125, 0.625, 0.106], ["Si", 0.375, 0.875, 0.106], ["Si", 0.625, 0.125, 0.106], ["Si", 0.875, 0.375, 0.106], ["Si", 0.625, 0.625, 0.106], ["Si", 0.875, 0.875, 0.106], ["Si", 0.9974, 0.9978, 0.0703], ["Si", 0.2537, 0.2493, 0.0707], ["Si", 0.9986, 0.5029, 0.071], ["Si", 0.251, 0.7543, 0.0698], ["Si", 0.4958, 0.0001, 0.0685], ["Si", 0.7484, 0.2495, 0.0714], ["Si", 0.5057, 0.497, 0.0694], ["Si", 0.7512, 0.7493, 0.067], ["Si", 0.1255, 0.3757, 0.0378], ["Si", 0.3681, 0.1269, 0.0318], ["Si", 0.127, 0.8832, 0.0336], ["Si", 0.3803, 0.6265, 0.0357], ["Si", 0.6317, 0.369, 0.0329], ["Si", 0.8682, 0.1227, 0.0365], ["Si", 0.6247, 0.881, 0.0315], ["Si", 0.8818, 0.6176, 0.0307], ["Si", 0.0018, 0.2454, 0.0047], ["Si", 0.2005, 0.0474, 0.9955], ["Si", 0.0378, 0.7274, 0.9995], ["Si", 0.2369, 0.5143, 0.0031], ["Si", 0.5183, 0.2294, 0.9969], ["Si", 0.7238, 0.0373, 0.9962], ["Si", 0.5035, 0.7441, 0.9974], ["Si", 0.7965, 0.4486, 0.9969], ["O", 0.066, 0.5472, 0.6905], ["O", 0.4086, 0.817, 0.9701], ["N", 0.6267, 0.14, 0.9784], ["B", 0.9545, 0.7547, 0.9303], ["B", 0.5683, 0.7957, 0.5315], ["O", 0.2776, 0.643, 0.451], ["Ba", 0.2119, 0.7193, 0.5247], ["O", 0.3859, 0.4776, 0.5418], ["O", 0.029, 0.2322, 0.4551], ["Ba", 0.246, 0.6498, 0.6593], ["O", 0.2415, 0.2701, 0.3946], ["O", 0.582, 0.3913, 0.4439], ["O", 0.4687, 0.6158, 0.7591], ["O", 0.5915, 0.6446, 0.9776], ["O", 0.4439, 0.9808, 0.9291], ["O", 0.8908, 0.6904, 0.8103], ["O", 0.1369, 0.138, 0.5014], ["B", 0.377, 0.9271, 0.9547], ["B", 0.7296, 0.3262, 0.7475], ["Ba", 0.6287, 0.2842, 0.9116], ["B", 0.6716, 0.1329, 0.8156], ["Ba", 0.6048, 0.8088, 0.7904], ["O", 0.3469, 0.4493, 0.6871], ["O", 0.1429, 0.6221, 0.9879], ["O", 0.3273, 0.2969, 0.7749], ["O", 0.466, 0.7623, 0.5195], ["B", 0.8836, 0.8823, 0.4022], ["O", 0.6385, 0.881, 0.9336], ["Ba", 0.8808, 0.8939, 0.5001], ["B", 0.3455, 0.36, 0.949], ["B", 0.8128, 0.2985, 0.8469], ["Ba", 0.0468, 0.1815, 0.9113], ["O", 0.0813, 0.5535, 0.7522], ["Ba", 0.1374, 0.4426, 0.4338], ["N", 0.9103, 0.5209, 0.4704], ["Ba", 0.2481, 0.6703, 0.9178], ["Ba", 0.1525, 0.3251, 0.7172], ["Ba", 0.7366, 0.6399, 0.8771], ["Ba", 0.8146, 0.5706, 0.6972], ["Ba", 0.0483, 0.9292, 0.7119], ["Ba", 0.5165, 0.408, 0.8132], ["O", 0.7509, 0.8759, 0.849], ["O", 0.2415, 0.1774, 0.8767], ["B", 0.2215, 0.3276, 0.7918], ["Ba", 0.8007, 0.2964, 0.4612], ["B", 0.1644, 0.0141, 0.5141], ["O", 0.4274, 0.9318, 0.3785], ["B", 0.043, 0.1754, 0.6444], ["O", 0.8066, 0.9639, 0.9657], ["O", 0.3795, 0.9148, 0.7808], ["O", 0.9147, 0.0092, 0.8758], ["O", 0.1249, 0.9208, 0.4925], ["B", 0.7234, 0.8785, 0.7101], ["O", 0.007, 0.7886, 0.9619], ["O", 0.8961, 0.5228, 0.6247], ["B", 0.4991, 0.4978, 0.5443], ["B", 0.4519, 0.4897, 0.6959], ["O", 0.198, 0.935, 0.8142], ["O", 0.9667, 0.6638, 0.5189], ["O", 0.6755, 0.8234, 0.5413], ["B", 0.5684, 0.601, 0.7378], ["Ba", 0.8125, 0.6376, 0.5677], ["O", 0.9566, 0.9522, 0.3793], ["O", 0.329, 0.1674, 0.6836], ["O", 0.5816, 0.0672, 0.8053], ["O", 0.3656, 0.2171, 0.6205], ["O", 0.8317, 0.796, 0.9257], ["O", 0.6218, 0.2901, 0.7535], ["O", 0.5737, 0.5439, 0.9216], ["B", 0.5698, 0.9766, 0.9194], ["B", 0.0292, 0.8332, 0.6152], ["O", 0.683, 0.6406, 0.7473], ["O", 0.6081, 0.0539, 0.8955], ["O", 0.0295, 0.1518, 0.6763], ["O", 0.5296, 0.2627, 0.3956], ["O", 0.4373, 0.2777, 0.8705], ["B", 0.7606, 0.8825, 0.9422], ["O", 0.7467, 0.244, 0.3905], ["O", 0.6335, 0.9313, 0.7242], ["O", 0.9039, 0.3456, 0.9837], ["B", 0.3287, 0.2598, 0.8865], ["N", 0.1013, 0.5921, 0.3709], ["O", 0.6135, 0.5198, 0.5427], ["N", 0.0968, 0.1528, 0.9808], ["N", 0.2166, 0.4246, 0.8179], ["O", 0.9132, 0.1363, 0.5001], ["Ba", 0.3993, 0.0078, 0.8545], ["O", 0.2634, 0.9781, 0.9609], ["B", 0.3745, 0.8485, 0.3986], ["O", 0.6177, 0.0837, 0.3714], ["O", 0.9049, 0.9003, 0.4355], ["Ba", 0.4448, 0.1079, 0.7442], ["B", 0.0994, 0.6076, 0.7209], ["Ba", 0.9647, 0.4574, 0.8037], ["B", 0.5349, 0.3773, 0.4125], ["B", 0.4317, 0.6731, 0.8572], ["O", 0.7982, 0.8019, 0.3875], ["O", 0.9316, 0.2889, 0.858], ["O", 0.1137, 0.5159, 0.4993], ["O", 0.7326, 0.489, 0.9596], ["O", 0.097, 0.8447, 0.6417], ["O", 0.1602, 0.72, 0.7181], ["N", 0.2627, 0.7762, 0.3946], ["O", 0.2265, 0.0037, 0.5435], ["Ba", 0.2273, 0.2267, 0.5661], ["B", 0.825, 0.6084, 0.4684], ["O", 0.9649, 0.815, 0.5885], ["O", 0.8156, 0.8292, 0.6954], ["O", 0.7413, 0.6881, 0.4679], ["O", 0.6317, 0.6392, 0.3659], ["O", 0.2976, 0.3329, 0.9173], ["Ba", 0.2639, 0.6888, 0.7819], ["B", 0.0012, 0.5651, 0.4979], ["Ba", 0.5185, 0.6066, 0.4658], ["N", 0.5582, 0.5426, 0.7024], ["O", 0.7422, 0.4023, 0.8529], ["O", 0.4444, 0.2979, 0.9627], ["O", 0.1087, 0.2807, 0.7814], ["B", 0.2728, 0.4968, 0.8397], ["B", 0.3491, 0.1936, 0.6521], ["B", 0.3028, 0.7302, 0.4291], ["O", 0.0092, 0.6904, 0.906], ["O", 0.9244, 0.884, 0.7755], ["B", 0.9096, 0.788, 0.7936], ["O", 0.0595, 0.202, 0.613], ["O", 0.203, 0.0147, 0.7556], ["O", 0.2917, 0.4588, 0.9659], ["O", 0.413, 0.779, 0.8748], ["B", 0.6282, 0.1951, 0.3866], ["O", 0.836, 0.367, 0.7409], ["B", 0.6254, 0.5604, 0.9522], ["B", 0.8269, 0.9448, 0.8643], ["Ba", 0.0224, 0.0911, 0.8129], ["O", 0.4874, 0.4768, 0.3934], ["B", 0.0218, 0.1717, 0.4865], ["O", 0.4088, 0.8132, 0.4323], ["B", 0.0111, 0.5221, 0.6195], ["Ba", 0.131, 0.0329, 0.4293], ["N", 0.3277, 0.585, 0.8568], ["O", 0.536, 0.644, 0.8384], ["B", 0.2581, 0.9571, 0.7836], ["N", 0.7639, 0.2025, 0.8241], ["O", 0.1219, 0.5304, 0.6103], ["O", 0.9092, 0.3991, 0.367], ["O", 0.1222, 0.1074, 0.36]]}, "structure_after_r2scan": {"lattice_angstrom": [[10.88, 0.0, 0.0], [0.0, 10.88, 0.0], [0.0, 0.0, 38.496]], "sites_fractional": [["Si", 0.0124, 0.0081, 0.346], ["Si", 0.2136, 0.2249, 0.3573], ["Si", 0.0027, 0.5037, 0.3479], ["Si", 0.1969, 0.7014, 0.3569], ["Si", 0.505, 0.0095, 0.3509], ["Si", 0.8031, 0.2998, 0.3541], ["Si", 0.5278, 0.5311, 0.3541], ["Si", 0.7297, 0.7406, 0.354], ["Si", 0.1252, 0.3682, 0.3171], ["Si", 0.3691, 0.1334, 0.3205], ["Si", 0.1252, 0.8602, 0.3173], ["Si", 0.3668, 0.6235, 0.3219], ["Si", 0.636, 0.3843, 0.3204], ["Si", 0.8746, 0.1352, 0.3177], ["Si", 0.6211, 0.8749, 0.3174], ["Si", 0.869, 0.6307, 0.3177], ["Si", 0.001, 0.2501, 0.281], ["Si", 0.2518, 0.9977, 0.2838], ["Si", 0.9962, 0.7487, 0.2815], ["Si", 0.2524, 0.4966, 0.2833], ["Si", 0.5026, 0.2537, 0.2848], ["Si", 0.7491, 0.0027, 0.2832], ["Si", 0.4934, 0.7466, 0.2835], ["Si", 0.7512, 0.5036, 0.2818], ["Si", 0.125, 0.125, 0.2473], ["Si", 0.375, 0.375, 0.2473], ["Si", 0.125, 0.625, 0.2473], ["Si", 0.375, 0.875, 0.2473], ["Si", 0.625, 0.125, 0.2473], ["Si", 0.875, 0.375, 0.2473], ["Si", 0.625, 0.625, 0.2473], ["Si", 0.875, 0.875, 0.2473], ["Si", 0.0, 0.0, 0.212], ["Si", 0.25, 0.25, 0.212], ["Si", 0.0, 0.5, 0.212], ["Si", 0.25, 0.75, 0.212], ["Si", 0.5, 0.0, 0.212], ["Si", 0.75, 0.25, 0.212], ["Si", 0.5, 0.5, 0.212], ["Si", 0.75, 0.75, 0.212], ["Si", 0.125, 0.375, 0.1766], ["Si", 0.375, 0.125, 0.1766], ["Si", 0.125, 0.875, 0.1766], ["Si", 0.375, 0.625, 0.1766], ["Si", 0.625, 0.375, 0.1766], ["Si", 0.875, 0.125, 0.1766], ["Si", 0.625, 0.875, 0.1766], ["Si", 0.875, 0.625, 0.1766], ["Si", 0.0, 0.25, 0.1413], ["Si", 0.25, 0.0, 0.1413], ["Si", 0.0, 0.75, 0.1413], ["Si", 0.25, 0.5, 0.1413], ["Si", 0.5, 0.25, 0.1413], ["Si", 0.75, 0.0, 0.1413], ["Si", 0.5, 0.75, 0.1413], ["Si", 0.75, 0.5, 0.1413], ["Si", 0.125, 0.125, 0.106], ["Si", 0.375, 0.375, 0.106], ["Si", 0.125, 0.625, 0.106], ["Si", 0.375, 0.875, 0.106], ["Si", 0.625, 0.125, 0.106], ["Si", 0.875, 0.375, 0.106], ["Si", 0.625, 0.625, 0.106], ["Si", 0.875, 0.875, 0.106], ["Si", 0.9973, 0.9973, 0.0711], ["Si", 0.2541, 0.2488, 0.0714], ["Si", 0.9988, 0.5033, 0.0717], ["Si", 0.2511, 0.7534, 0.0704], ["Si", 0.4955, 0.9995, 0.0691], ["Si", 0.7471, 0.25, 0.0719], ["Si", 0.5056, 0.4974, 0.07], ["Si", 0.7504, 0.7488, 0.0677], ["Si", 0.1251, 0.3752, 0.0394], ["Si", 0.3672, 0.1253, 0.0328], ["Si", 0.1265, 0.8821, 0.0346], ["Si", 0.3793, 0.6249, 0.0363], ["Si", 0.6292, 0.3697, 0.0335], ["Si", 0.8668, 0.1212, 0.0379], ["Si", 0.6234, 0.8793, 0.0324], ["Si", 0.88, 0.6173, 0.0316], ["Si", 0.0005, 0.2453, 0.0075], ["Si", 0.2, 0.0452, 0.9978], ["Si", 0.0374, 0.7255, 0.0016], ["Si", 0.2354, 0.5111, 0.0047], ["Si", 0.5167, 0.2281, 0.9989], ["Si", 0.7227, 0.0363, 0.9987], ["Si", 0.5013, 0.7435, 0.9988], ["Si", 0.7956, 0.4483, 0.9988], ["O", 0.0745, 0.5536, 0.6929], ["O", 0.4039, 0.8157, 0.9719], ["N", 0.6251, 0.1381, 0.9809], ["B", 0.9478, 0.7471, 0.9339], ["B", 0.5662, 0.7575, 0.5296], ["O", 0.2663, 0.6548, 0.4503], ["Ba", 0.2142, 0.7331, 0.5176], ["O", 0.4059, 0.4009, 0.5482], ["O", 0.0187, 0.2378, 0.4604], ["Ba", 0.2444, 0.6641, 0.6602], ["O", 0.2301, 0.265, 0.3971], ["O", 0.5724, 0.4099, 0.4449], ["O", 0.4868, 0.6082, 0.7691], ["O", 0.5898, 0.643, 0.9794], ["O", 0.4439, 0.9826, 0.932], ["O", 0.9711, 0.7001, 0.812], ["O", 0.1154, 0.139, 0.5084], ["B", 0.374, 0.9266, 0.9565], ["B", 0.7371, 0.3303, 0.7528], ["Ba", 0.6283, 0.276, 0.9151], ["B", 0.6941, 0.1325, 0.818], ["Ba", 0.6179, 0.8096, 0.7968], ["O", 0.3603, 0.4789, 0.6903], ["O", 0.1416, 0.6197, 0.9899], ["O", 0.3388, 0.301, 0.7796], ["O", 0.4701, 0.7247, 0.5137], ["B", 0.8684, 0.8907, 0.4035], ["O", 0.6337, 0.8766, 0.9393], ["Ba", 0.8643, 0.8953, 0.5015], ["B", 0.3397, 0.3517, 0.9512], ["B", 0.8246, 0.2939, 0.8503], ["Ba", 0.0495, 0.1829, 0.916], ["O", 0.1044, 0.5447, 0.7539], ["Ba", 0.1313, 0.4455, 0.4342], ["N", 0.9033, 0.5167, 0.476], ["Ba", 0.2383, 0.6688, 0.9209], ["Ba", 0.1784, 0.3316, 0.7198], ["Ba", 0.7472, 0.6242, 0.8829], ["Ba", 0.8245, 0.5735, 0.7031], ["Ba", 0.0599, 0.9366, 0.7171], ["Ba", 0.5205, 0.4159, 0.8186], ["O", 0.7767, 0.8553, 0.8524], ["O", 0.2371, 0.1675, 0.8771], ["B", 0.2307, 0.3313, 0.7954], ["Ba", 0.7857, 0.2989, 0.463], ["B", 0.1507, 0.0131, 0.5148], ["O", 0.4288, 0.938, 0.3821], ["B", 0.067, 0.1739, 0.6469], ["O", 0.8063, 0.9648, 0.9679], ["O", 0.3969, 0.9148, 0.7855], ["O", 0.9322, 0.998, 0.8794], ["O", 0.1027, 0.9276, 0.4921], ["B", 0.7359, 0.8805, 0.717], ["O", 0.0078, 0.787, 0.9637], ["O", 0.8906, 0.5231, 0.6313], ["B", 0.5135, 0.4426, 0.5467], ["B", 0.4663, 0.5082, 0.7016], ["O", 0.2043, 0.9197, 0.8136], ["O", 0.9669, 0.6686, 0.5208], ["O", 0.6631, 0.7915, 0.5447], ["B", 0.587, 0.5937, 0.7479], ["Ba", 0.813, 0.6146, 0.5687], ["O", 0.9546, 0.9482, 0.3816], ["O", 0.3602, 0.1807, 0.6879], ["O", 0.6, 0.0689, 0.8098], ["O", 0.3811, 0.1881, 0.6228], ["O", 0.8253, 0.7893, 0.9303], ["O", 0.6306, 0.296, 0.7608], ["O", 0.5705, 0.5379, 0.924], ["B", 0.5696, 0.9716, 0.9232], ["B", 0.0021, 0.8284, 0.6218], ["O", 0.7031, 0.626, 0.759], ["O", 0.614, 0.0439, 0.8988], ["O", 0.0578, 0.1541, 0.6793], ["O", 0.5259, 0.2611, 0.4007], ["O", 0.4349, 0.2665, 0.8752], ["B", 0.7572, 0.8795, 0.9462], ["O", 0.7414, 0.2485, 0.3919], ["O", 0.6459, 0.9324, 0.7313], ["O", 0.9023, 0.345, 0.9861], ["B", 0.3231, 0.2482, 0.8892], ["N", 0.0993, 0.592, 0.3721], ["O", 0.6215, 0.4859, 0.5448], ["N", 0.0967, 0.1518, 0.9845], ["N", 0.2202, 0.4253, 0.8223], ["O", 0.8935, 0.1381, 0.5028], ["Ba", 0.4086, 0.0057, 0.8571], ["O", 0.2605, 0.9781, 0.9624], ["B", 0.3541, 0.8673, 0.4002], ["O", 0.6129, 0.0886, 0.3719], ["O", 0.8752, 0.9195, 0.437], ["Ba", 0.4616, 0.1119, 0.7495], ["B", 0.1126, 0.6085, 0.7236], ["Ba", 0.9724, 0.4563, 0.8046], ["B", 0.5282, 0.3813, 0.4137], ["B", 0.4357, 0.675, 0.8633], ["O", 0.7859, 0.8062, 0.3891], ["O", 0.9414, 0.2943, 0.8633], ["O", 0.114, 0.5212, 0.5004], ["O", 0.7335, 0.4901, 0.9612], ["O", 0.0783, 0.8458, 0.6462], ["O", 0.1674, 0.7241, 0.7221], ["N", 0.2577, 0.7797, 0.393], ["O", 0.2292, 0.989, 0.5406], ["Ba", 0.2481, 0.2133, 0.5668], ["B", 0.8191, 0.6053, 0.4742], ["O", 0.9291, 0.8057, 0.5973], ["O", 0.8278, 0.8294, 0.7029], ["O", 0.7369, 0.6871, 0.4735], ["O", 0.6244, 0.6405, 0.3691], ["O", 0.2871, 0.3155, 0.9205], ["Ba", 0.2692, 0.6854, 0.7882], ["B", 0.0004, 0.567, 0.5004], ["Ba", 0.5243, 0.6418, 0.4477], ["N", 0.5757, 0.5459, 0.7117], ["O", 0.7427, 0.3889, 0.8566], ["O", 0.4419, 0.2953, 0.9647], ["O", 0.12, 0.2837, 0.7835], ["B", 0.2794, 0.4948, 0.8446], ["B", 0.3721, 0.1852, 0.6552], ["B", 0.2784, 0.7488, 0.4294], ["O", 0.9959, 0.6752, 0.91], ["O", 0.9359, 0.9001, 0.7801], ["B", 0.954, 0.8009, 0.7967], ["O", 0.0794, 0.198, 0.6153], ["O", 0.227, 0.0182, 0.7577], ["O", 0.2852, 0.4522, 0.9672], ["O", 0.4031, 0.7802, 0.8798], ["B", 0.6231, 0.1984, 0.388], ["O", 0.8432, 0.3683, 0.7447], ["B", 0.6235, 0.5579, 0.9542], ["B", 0.8496, 0.9287, 0.8672], ["Ba", 0.0461, 0.098, 0.8199], ["O", 0.479, 0.4735, 0.392], ["B", 0.0046, 0.1743, 0.491], ["O", 0.3595, 0.8547, 0.4372], ["B", 0.0054, 0.5272, 0.6259], ["Ba", 0.1183, 0.0473, 0.4303], ["N", 0.3399, 0.5776, 0.8622], ["O", 0.5454, 0.654, 0.8465], ["B", 0.2738, 0.9526, 0.7854], ["N", 0.7925, 0.1961, 0.8256], ["O", 0.1147, 0.5389, 0.6157], ["O", 0.9063, 0.4003, 0.369], ["O", 0.1185, 0.1029, 0.3617]]}, "definitions": "The barrier for holes is the channel's valence edge less the insulator's, and that for electrons is the insulator's conduction edge less the channel's. By our own rule, the glass's valence edge passes over one filled level for every 20 anions, which in oxides usually puts it 0.2 to 0.7 eV under the highest, and with nitrogen can put it further. Its conduction edge passes over up to as many empty levels that are spread over fewer than ten atoms.", "run_times": ["r²SCAN and HSE06 on the channel's crystal in our DFT code (8 atoms): 26 s on 16 vCPUs (Intel Xeon).", "melt, quench and vibrations of the glass with PET-MAD, 6 runs (112 atoms): 2,874 to 3,070 s each on 4 vCPUs (AMD EPYC).", "r²SCAN relaxation of the glass in our DFT code, 6 runs (112 atoms): 888 to 1,437 s each on 16 vCPUs (Intel Xeon).", "levels of the glass in our DFT code, once with HSE06 and twice with dielectric-dependent PBE0, 6 runs (112 atoms): 399 to 1,462 s each on 16 vCPUs (Intel Xeon).", "melt and quench of the insulator on the channel with PET-MAD, 10 runs (233 atoms): 581 to 1,545 s each on 16 vCPUs (AMD EPYC, Intel Xeon).", "r²SCAN relaxation of the stack in our DFT code, 10 runs (233 atoms): 150 to 557 s each on 16 vCPUs (AMD EPYC, Intel Xeon)."]}